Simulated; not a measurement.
{"formula": "Rb2Nd2ZrSe6", "space_group": "C2/m", "property": "band gap", "method": {"name": "HSE06, without phonons or spin–orbit coupling", "program": "our DFT code", "known_error": "In our tests on six semiconductors with 4f electrons in the core, HSE06's gap was narrower than the measured one, mostly an edge of absorption, by 0.35 eV on average and by up to 0.6."}, "notes": ["Real 4f levels can lie within the gap, and absorb light below it.", "Coordinates of k are in the reciprocal axes of the conventional cell.", "The remaining notes are on the crystal's structure and ground state.", "Nd is calculated as trivalent, with its 4f electrons held in the core, so their moment and levels are left out. Its PAW file is pslibrary's, regenerated with an added f projector that was set by agreement with VASP."], "structure": {"cell": {"a": 7.24, "b": 12.417, "c": 8.411, "beta": 107.32}, "sites": [["Rb", "4g", 0, 0.1727, 0], ["Nd", "4h", 0, 0.3334, 0.5], ["Zr", "2c", 0, 0, 0.5], ["Se", "4i", 0.2405, 0, 0.305], ["Se", "8j", 0.2239, 0.1545, 0.6965]], "relaxed_in": "r²SCAN+rVV10", "starting_structure": "a calculated one from the Alexandria database"}, "values": {"band_gap_eV": 2.25, "gap_type": "indirect", "valence_top_at": "Γ", "conduction_bottom_at": "zone-boundary point k = (0, 1, 0)", "least_direct_gap_eV": 2.6, "least_direct_gap_at": "zone-boundary point k = (0, 1, 0)"}, "ground_state": {"method": "r²SCAN+rVV10", "program": "our DFT code", "energy_above_hull_meV_per_atom": 21, "band_gap_eV": 1.79, "magnetic_order_without_4f_moments": "none"}, "run_times": {"this_property": ["Our DFT code, HSE06 single point with band energies (11 atoms, 30 k-points, bands at 6 k-points): 4.8 min on 16 vCPUs (Intel Xeon)."]}}